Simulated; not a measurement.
{"formula": "CdSiP2", "space_group": "I-42d", "property": "point defect", "of": {"defect": "Co on Cd's site"}, "method": {"name": "HSE06 supercell at one k-point, with the atoms relaxed from where r²SCAN left them after a search in PBEsol, and corrected for its size, with r²SCAN's changes of energy in a larger supercell of 96 atoms", "program": "VASP 6.6.1, with our DFT code for the band gap and the permittivities, and pydefect 0.10.1 for the correction", "known_error": "Twelve levels of V to Ni in five semiconductors, none an oxide or halide, lay 0.2 eV too near the valence band on average and up to 0.75; those tests had no larger supercell and no relaxation in the hybrid."}, "notes": ["Charges from +3 to −3 were calculated, in a supercell of 48 atoms whose images lie 10.4 Å apart. There, at one mean-value k-point, away from Γ, VASP relaxed 34 defect structures with PBEsol, and then, with r²SCAN, the best at each charge that the defect held. A relaxation stops, often at its first step in the second functional, once it is predicted to gain under 4 meV more in the first or 8 meV in the second, and that gain is counted. One that runs out of steps may have up to 50 meV left. The size correction (after Kumagai and Oba) uses a static permittivity of 11.8 to 12.3 by axis.", "Where Co has a partly filled d or f shell, its levels are less sure, since its starting structures and spins are r²SCAN's, and a hybrid too can misplace such a shell.", "The remaining notes are on the crystal's structure and ground state.", "The gap in r²SCAN is typically 20 to 30% too narrow, by our tests."], "caution": "Some of these results are doubtful; see the notes after them.", "values": {"host_band_gap_eV": 2.01, "stable_charges": [0, -1], "transition_levels": [{"charges": "0/-1", "above_valence_band_eV": 1.55, "below_conduction_band_eV": 0.46}], "capture_of_a_carrier": {"charge_before": -1, "captures": "hole", "zero_phonon_line_eV": 1.55, "relaxation_energy_eV": 0.2, "mean_phonon_energy_meV": 31, "huang_rhys_factor": 6.6, "classical_barrier_to_nonradiative_capture_eV": 2.24, "emission_peak_if_radiative_eV": 1.35, "emission_width_at_300_K_eV": 0.25}}, "structure": {"cell": {"a": 5.694, "c": 10.482}, "sites": [["Cd", "4a", 0, 0, 0], ["Si", "4b", 0, 0, 0.5], ["P", "8d", 0.2962, 0.25, 0.125]], "relaxed_in": "r²SCAN", "starting_structure": "a calculated one from the Open Quantum Materials Database"}, "ground_state": {"method": "r²SCAN", "program": "our DFT code", "energy_above_hull_meV_per_atom": 0, "magnetic_order": "none"}, "notes_on_the_results": {"notes": ["VASP then relaxed the perfect cell and six of the defect's structures in HSE06, on the same lattice. The perfect cell's atoms moved by up to 0.01 Å, which gained 0.00 eV, and the defect's structures were given the same moves beforehand. The valence-band top is the perfect cell's highest level, moved by r²SCAN's step from its k-point to the true top, and the gap of 2.0 eV is HSE06's by our DFT code.", "With r²SCAN, VASP also relaxed the states that are stable or nearly so in a larger supercell, of 96 atoms whose images lie 13.2 Å apart, and corrected them likewise. That changed their energies by −0.02 eV at +1, +0.01 eV at 0 and −0.01 eV at −1. HSE06 wasn't run in that cell, and its energies at those charges are given the same changes.", "As the Fermi level rises through the gap, the defect's charge goes from 0 to −1. (0/−1) lies 1.55 eV above the valence-band top and 0.46 eV below the conduction-band bottom. No positive state was found to be stable in the gap (though the crossing (+1/0) lies only 0.17 eV inside the valence band).", "Counting from the valence-band top, the study from r²SCAN's energies, in the same gap, has (0/−1) at 1.33 eV.", "At a charge of 0, with three unpaired electrons and 94% of the atoms' spin on one Co, it has 4 P at 2.42 Å, where Cd had 4 P at 2.57 Å. At a charge of −1, with two unpaired electrons and 97% of the atoms' spin on one Co, it has 4 P at 2.33 to 2.41 Å, where Cd had 4 P at 2.57 Å.", "The defect's own relaxation in HSE06 gained 0.03 eV at +3, 0.07 eV at +1, 0.08 eV at 0, 0.02 eV at −1, 0.28 eV at −2 and 0.01 eV at −3.", "At a charge of −1 the defect can capture a hole from the valence-band top, which frees 1.55 eV. The atoms then move, by 2.1 amu^½ Å in mass-weighted distance, and give 0.20 eV to phonons, so the emission peaks at 1.35 eV. Of that relaxation, 0.05 eV is the correction for the cell's size, mostly for the ions' polarisation beyond it. The motion and its forces are only those within the cell. By the forces that set off that motion, the phonons' mean energy is 31 meV, and so the Huang–Rhys factor is 6.6. That makes the band 0.19 eV wide at half its height in the cold, and 0.25 eV at 300 K. The two states' parabolas cross 2.2 eV up, which is the classical barrier to capture without light. Any error in HSE06's gap passes into these energies. Stiff modes rule the phonons' mean energy, so the Huang–Rhys factor is a lower bound. This isn't the light of a transition within Co's own d or f shells, which wasn't calculated. In our one test, HSE06 put the emission of C in GaN 0.6 eV too low.", "Places off the site weren't searched at a charge of +1, and so small an ion may lie lower at one. Only the nearest neighbours are listed, so longer bonds may be left out."]}, "run_times": {"this_property": ["Our DFT code, r²SCAN single point (8 atoms, 75 k-points): 7 s on 4 vCPUs (AMD EPYC).", "Our DFT code, HSE06 single point with band energies (8 atoms, 75 k-points, bands at 3 k-points): 36 s on 16 vCPUs (AMD EPYC).", "Our DFT code, r²SCAN single point with band energies (8 atoms, 5×5×5 k-mesh, bands at 4 k-points): 8 s on 4 vCPUs (AMD EPYC).", "Our DFT code, r²SCAN DFPT Γ-point phonons, permittivity and Born charges with their ground state (8 atoms, 5×5×5 k-mesh, further k-points of its own for the field's response): 20 s on 16 vCPUs (AMD EPYC).", "pydefect, finite-size charge corrections, 45 runs: 2 to 3 s each on 4 vCPUs, summing to 93 s.", "Its runs, timed or not, include those on the perfect crystal, and the semilocal search for the defect's structures."]}}